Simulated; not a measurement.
{"formula": "Sr2SnTeSe5", "space_group": "Cmc2_1", "property": "orbital make-up of the electronic states", "method": {"name": "r²SCAN+rVV10, with Löwdin's projections of the states", "program": "our DFT code", "known_error": "In our tests on 61 crystals, our DFT code and VASP agreed within 0.05 eV on a centre and 1 point on a share nine times in ten, but another choice of orbitals often changes a share by 10 to 60% of itself, and typically moves a centre by 0.1 eV, or by 0.3 for an early metal's d and 0.7 for a metal's p."}, "notes": ["Our DFT code projects the states on free atoms' orbitals, made orthogonal by Löwdin's method, and our own script averages over energy, so counts and shares are approximate.", "A shell's centre is the mean energy of the middle 80% of its filled states, over all its element's atoms, and its marks are the means around their 10% and 90% points. Its count includes its share of the bonds, so a formally empty shell has one too.", "Energies are from the Fermi level, and states are counted down to −17 eV. A shell may have gaps between its marks, so its centre is a mean and needn't be a level. Weight in a distant band can pull a mark far out, and the centre too.", "Densities of states are of both spins, and are converged to about 5%, except beside narrow peaks and in dips. Those at the Fermi level are averaged over about 0.1 eV, so beside a steep edge they take in its tail.", "The rest of the states lies in shells that aren't named, such as most elements' outer s, or in no orbital, as between the atoms. Most metals' empty p shells aren't projected on, so their neighbours' counts and shares take in part of that weight.", "The empty d shell of Sr is projected on for the shares, and not for the counts.", "The d shell of Sr is wide enough to take in part of the neighbours' states, so its weight at the Fermi level can be too high.", "These states are calculated without spin–orbit coupling, which would split Se 4p, Sn 5p and Te 5p."], "structure": {"cell": {"a": 4.687, "b": 17.575, "c": 12.686}, "sites": [["Sr", "4a", 0, 0.1084, 0], ["Sr", "4a", 0, 0.1294, 0.3542], ["Sn", "4a", 0, 0.4399, 0.2583], ["Te", "4a", 0, 0.2138, 0.6407], ["Se", "4a", 0, 0.0281, 0.6729], ["Se", "4a", 0, 0.288, 0.0405], ["Se", "4a", 0, 0.313, 0.3596], ["Se", "4a", 0, 0.3577, 0.6774], ["Se", "4a", 0, 0.4823, 0.9305]], "relaxed_in": "r²SCAN+rVV10", "starting_structure": "a calculated one from the Alexandria database"}, "values": {"filled_shells": {"Sn 5s": {"electrons_per_atom": 1.4, "centre_eV": -7.77, "lower_mark_eV": -13.7, "upper_mark_eV": -1.9}, "Sn 5p": {"electrons_per_atom": 2.1, "centre_eV": null, "lower_mark_eV": null, "upper_mark_eV": -1.7}, "Te 5s": {"electrons_per_atom": 1.9, "centre_eV": -11.96, "lower_mark_eV": -15.0, "upper_mark_eV": -5.6}, "Te 5p": {"electrons_per_atom": 3.6, "centre_eV": null, "lower_mark_eV": null, "upper_mark_eV": -1.0}, "Se 4p": {"electrons_per_atom": 4.8, "centre_eV": -2.93, "lower_mark_eV": -5.5, "upper_mark_eV": -1.5}}, "states_at_the_fermi_level_per_eV_per_atom": 0.11, "mean_states_per_eV_per_atom_in_ranges_from_the_fermi_level": {"−1.5 to 0 eV": 0.22, "−0.3 to 0 eV": 0.14, "0 to 0.3 eV": 0.11, "0 to 1.5 eV": 0.22}, "shares_at_the_fermi_level_percent": {"Se 4p": 41, "Te 5p": 21, "Sn 5s": 13, "Sn 5p": 11, "Sr 4d": 5, "Te 5s": 1, "the rest": 9}, "states_at_the_fermi_level_per_eV_per_atom_of_its_element": {"Sr 4d": 0.024, "Sn 5s": 0.13, "Sn 5p": 0.11, "Te 5s": 0.01, "Te 5p": 0.22, "Se 4p": 0.084}}, "ground_state": {"method": "r²SCAN+rVV10", "program": "our DFT code", "energy_above_hull_meV_per_atom": 119, "magnetic_order": "none"}, "notes_on_the_results": {"notes": ["Part of Sn 5p lies far down, among the s bands, which pull its lower mark down to −13.3 eV, and can pull its centre too, which comes out at −5.49 eV, so neither is given as a value.", "Part of Te 5p lies far down, among the s bands, which pull its lower mark down to −9.0 eV, and can pull its centre too, which comes out at −4.23 eV, so neither is given as a value.", "Within 1.5 eV of the Fermi level the density of states, per eV and atom and averaged over about 0.1 eV, is highest (1.08) at the lower end of that range. Within 1.5 eV of the Fermi level it is lowest (0.11) at +0.40 eV."]}, "run_times": {"this_property": ["Our DFT code, r²SCAN+rVV10 single point with density of states, 2 runs (18 atoms, 192 k-points, 1,350-point k-mesh for the density of states): 3.7 to 3.8 min each on 16 vCPUs (AMD EPYC).", "Of these, the runs added for the analysis of the shells (methods run: r²SCAN+rVV10) used 60 vCPU-minutes.", "Of these, the runs added for the analysis of the Fermi level (methods run: r²SCAN+rVV10) used 59 vCPU-minutes.", "A calculation may also rest on runs that weren't added for it."]}}